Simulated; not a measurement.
{"property": "how strain changes a point defect's energies", "host": "B20 CoSi", "formula": "CoSi", "defect": "Au on a site of Co", "symbol": "Au_Co", "method": "Plane-wave PAW DFT, in a supercell of 128 sites with 4×4×4 k-points, Methfessel–Paxton smearing of 0.2 eV and the defect's own symmetry, at 0 K and without vibrations, dispersion or spin–orbit coupling. It started on that site and was rattled and relaxed, and no other site was searched. PBEsol relaxed the atoms to 0.005 eV/Å without strain, and to 0.01 at each strain of the series. r²SCAN and RPBE each moved the atoms again, without strain. Each method has its own lattice and elastic constants, and its cutoff's middle is 390 eV in PBEsol, 570 eV in r²SCAN and 390 eV in RPBE. Each relaxed cell was searched for lower electronic states of that symmetry. A strained one starts from the unstrained structure and magnetic order, so another form may come lower under strain. Dipoles come from the stress less the perfect supercell's, averaged over the defect's own symmetry.", "known_error": "On about 4×4×4 k-points the main method (PBEsol, or RPBE in Fe, Co and Ni) missed 63 measured volumes of solutes and vacancies in elemental metals by just over 25% of their mean size on average, with every clear sign right, which narrowly fails a mark that was set beforehand. It was worst in iron and for both vacancies that were checked, whose contractions came out about twice the measured ones. No compound was checked. The series' departures from straight lines depend on the k-mesh, and are unsure.", "definitions": "Strain and stress are positive in tension. The conventional cell's a lies along x and its b in the plane of x and y, and tensors are listed as xx, yy, zz, yz, xz and xy. The elastic dipole is minus the formation energy's slope in the strain, with the atoms' chemical potentials fixed. The relaxation volume is that energy's slope in the pressure, where 1 Å³ is 6.24 meV/GPa. It's the crystal's change of volume at a fixed number of sites. An atom's listed neighbours are only its nearest, and may leave out bonds that are over about a tenth longer. Under biaxial strain the crystal is a film on the named plane with a free face, and under uniaxial stress a bar along the named direction with free sides, both by linear elasticity.", "notes": [], "host_crystal": {"space_group": "P2_13", "a_b_c_Å": {"PBEsol": [4.385, 4.385, 4.385], "r²SCAN": [4.382, 4.382, 4.382], "RPBE": [4.458, 4.458, 4.458]}, "volume_per_atom_Å3": {"PBEsol": 10.54, "r²SCAN": 10.52, "RPBE": 11.08}, "bulk_modulus_GPa": {"PBEsol": 241, "r²SCAN": 246, "RPBE": 208}, "elastic_constants_in_PBEsol_GPa": {"C11": 406, "C12": 159, "C44": 131}}, "structure_in_PBEsol": {"point_group_within_0.04_Å": "3", "in_words": "One Au has 7 Si at 2.45 to 2.54 Å and 6 Co at 2.69 to 2.72 Å, and lies on a site of Co, which in the perfect crystal has 7 neighbours at a mean 2.35 Å.", "nearest_atoms_Å": ["Au 0.00 0.00 0.00", "Si -1.42 -1.42 -1.42", "Si 0.07 0.89 -2.30", "Si 0.89 -2.30 0.07", "Si -2.30 0.07 0.89", "Si 2.37 0.04 0.93", "Si 0.04 0.93 2.37", "Si 0.93 2.37 0.04", "Co 2.19 0.91 -1.28", "Co 0.91 -1.28 2.19", "Co -1.28 2.19 0.91", "Co 0.88 -1.31 -2.22", "Co -2.22 0.88 -1.31", "Co -1.31 -2.22 0.88"]}, "Bader_charges_and_volumes_in_PBEsol": "Au -1.19 e and 17.1 Å³; the perfect host's Co -0.54 e and 11.1 Å³; the perfect host's Si +0.54 e and 10.0 Å³", "elastic_dipole_eV": {"PBEsol": [14.1, 14.1, 14.1, 1.1, 1.1, 1.1], "r²SCAN": [14.9, 14.9, 14.9, 1.2, 1.2, 1.2], "RPBE": [12.9, 12.9, 12.9, 1.1, 1.1, 1.1]}, "relaxation_volume_Å3": {"PBEsol": 9.3, "r²SCAN": 9.7, "RPBE": 9.9}, "slopes_of_the_formation_energy": {"meV_per_%_of_biaxial_strain": {"(0 0 1)": {"PBEsol": -171, "r²SCAN": -184, "RPBE": -156}}, "meV_per_%_of_strain_under_uniaxial_stress": {"[1 0 0]": {"PBEsol": -61, "r²SCAN": -67, "RPBE": -56}}}, "agreement_of_the_methods": "Each of the defect's volumes and slopes has 3 methods. Of the 3 that aren't close to zero, they agree on every sign, and their range is a median 16% of the largest size.", "series_in_PBEsol": {"hydrostatic_pressure": {"volume_change_%": [-1.5, 0.0, 1.5], "pressure_GPa": [3.76, 0.0, -3.48], "defect": {"change_in_formation_energy_meV": [216, 0, -206], "mean_distance_from_Au_to_its_7_nearest_Si_Å": [2.486, 2.5, 2.514]}}, "biaxial_strain_on_(0 0 1)": {"strain_%": [-2.0, -1.0, 0.0, 1.0, 2.0], "stress_GPa": [-9.63, -4.6, 0.0, 4.21, 8.05], "volume_change_per_unit_strain": 1.22, "defect": {"change_in_formation_energy_meV": [361, 176, 0, -167, -324], "mean_distance_from_Au_to_its_7_nearest_Si_Å": [2.479, 2.489, 2.5, 2.511, 2.523]}}, "uniaxial_stress_along_[1 0 0]": {"strain_%": [-1.0, 0.0, 1.0], "stress_GPa": [-3.31, 0.0, 3.02], "volume_change_per_unit_strain": 0.44, "defect": {"change_in_formation_energy_meV": [63, 0, -60], "mean_distance_from_Au_to_its_7_nearest_Si_Å": [2.496, 2.5, 2.504]}}}, "run_times": ["PBEsol relaxation, in the DFT code (128 atoms): 21 s on 32 vCPUs (AMD EPYC).", "PBEsol relaxation and search for lower states of the perfect supercell, in the DFT code (128 atoms): 75 s on 32 vCPUs (AMD EPYC).", "PBEsol relaxation and search for lower states, in the DFT code (128 atoms): 366 s on 32 vCPUs (Intel Xeon).", "PBEsol relaxations and searches for lower states under strain of the perfect supercell, in the DFT code, 3 runs (128 atoms): 165 to 366 s each on 32 vCPUs (AMD EPYC).", "PBEsol relaxations and searches for lower states under strain, in the DFT code, 3 runs (128 atoms): 493 to 1,734 s each on 32 vCPUs (AMD EPYC, Intel Xeon).", "r²SCAN relaxation and search for lower states of the perfect supercell, in the DFT code (128 atoms): 139 s on 32 vCPUs (AMD EPYC).", "r²SCAN relaxation and search for lower states, in the DFT code (128 atoms): 427 s on 32 vCPUs (AMD EPYC).", "RPBE relaxation and search for lower states of the perfect supercell, in the DFT code (128 atoms): 73 s on 32 vCPUs (AMD EPYC).", "RPBE relaxation and search for lower states, in the DFT code (128 atoms): 296 s on 32 vCPUs (Intel Xeon)."]}